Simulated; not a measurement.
{"formula": "FePd2", "space_group": "I4/mmm", "property": "dilute substitutional solute", "of": {"solute": "Sr"}, "method": {"name": "r²SCAN supercell, relaxed in a fixed cell and corrected for its strain", "program": "dft", "known_error": "In pure non-magnetic metals, plain r²SCAN missed 22 measured heats of solution by 0.13 eV on average and up to 0.5, 32 changes of volume by 0.6 Å³ and up to 3.8, with transition metals' the worst, and 18 bindings with a vacancy by 0.07 eV and up to 0.2, and all three heats at saturation were 0.3 to 0.7 eV too high; no compound was checked; no magnet was checked in this functional."}, "notes": ["One atom of Sr took the place of one of Pd or Fe in a ferromagnetic supercell of 51 atoms that repeats every 9.8 Å, and the atoms were relaxed in the fixed cell. Each of two unlike sites was calculated.", "The remaining notes are on the crystal's structure and ground state.", "r²SCAN can give a metal moments that are too large, or that the real one lacks, and can choose the wrong order."], "structure": {"cell": {"a": 2.745, "c": 11.269}, "sites": [["Fe", "2a", 0, 0, 0], ["Pd", "4e", 0, 0, 0.3418]], "relaxed_in": "r²SCAN", "starting_structure": "a calculated one from the Alexandria database"}, "values": {"replaces": "Pd", "heat_of_solution_from_its_element_eV": 1.22, "chemical_potential_of_the_replaced_atom_for_that_heat_from_its_element_eV": -0.24, "heat_of_solution_at_saturation_eV": 2.74, "change_of_volume_Å3_per_solute_atom": 15.8}, "ground_state": {"method": "r²SCAN", "program": "dft", "energy_above_hull_meV_per_atom": 0, "magnetic_order": "ferromagnetic"}, "notes_on_the_results": {"notes": ["Its heat of solution on Pd is 1.22 eV, counted from fcc Sr (space group Fm-3m, ferromagnetic in r²SCAN, unlike the real metal; the moments lower that metal by about 8 meV per Sr atom). That is for the growth of the host that favours the solute most, with a chemical potential, counted from the element at 0 K, of −0.24 eV for Pd, in equilibrium with elemental Fe. The heat would be 1.26 eV on Fe, in the growth that favours each. So those differences needn't be site preferences. The Sr prefers the site of Pd to that of Fe by 0.22 eV where the host is grown poorest in Pd, and the site of Fe to that of Pd by 0.06 eV where it is poorest in Fe. At saturation the heat on Pd is 2.74 eV, with chemical potentials, counted from the elements at 0 K, of −1.51 eV for Sr and −0.24 eV for Pd, in equilibrium with solid SrPd₂ from the Materials Project and solid Fe₃Pd from our own calculations. That heat depends on how stable solid Fe₃Pd really is, for which only a predicted structure was used. The higher the heat at saturation, the less dissolves.", "With the Sr on Pd, relaxing moves the nearest atoms: 4 Fe by 0.16 Å outwards; 8 Pd by 0.04 to 0.17 Å outwards. The Sr ends 0.25 Å off the site, and as nearest neighbours has 8 Pd at 2.80 to 2.83 Å and 4 Fe at 2.96 Å. By the cell's stress and the host's bulk modulus, each atom of Sr would swell the crystal by 15.8 Å³, or 112% of a mean atom's volume. For the fixed cell's strain, 0.13 eV has been taken off its energy there. For a large misfit, larger cells changed the heats by up to 0.2 eV in our three tests, and may change them by more. The Sr has next to no moment. It changes the crystal's net moment by −1.43 μB.", "On Fe the Sr would change the volume by +17.2 Å³, and has 8 Pd at 2.75 Å and 4 Fe at 2.96 Å.", "No site between the atoms was calculated. Each cell was relaxed again after the Sr had been pushed 0.3 Å off its place, so that no symmetry could hold it. That gained no more than 0.02 eV. A lower form may still have been missed. Zero-point motion and the entropy of vibrations are left out."]}, "run_times": {"this_property": ["Choice of a supercell: 4 s on 16 vCPUs (AMD EPYC).", "r²SCAN single point, 5 runs (spin-polarised): from 31 s (3 atoms, 3,264 k-points) to 10 min (51 atoms, 192 k-points) on 16 vCPUs, summing to 17 min.", "r²SCAN relaxation in a fixed cell, 6 runs (51 atoms, 3×3×3 k-mesh, spin-polarised): from 52 s (4 steps) to 5.3 min (5 steps) on 16 vCPUs (Intel Xeon), summing to 19 min.", "Together these used 9.7 vCPU-hours.", "Its runs, timed or not, include those on the perfect crystal, but not any shared ones behind its elements' energies and its competing phases."]}}